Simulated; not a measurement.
{"formula": "BeO", "space_group": "P6_3mc", "property": "a dopant's or impurity's charge states, levels and formation energy", "of": {"defect": "B on O's site"}, "series": ["Guests on O's site in BeO (P6_3mc)", "B on O's site in different crystals"], "results": {"r²SCAN": {"method": {"name": "r²SCAN supercell at one k-point, searched from several starting structures in PBEsol, corrected for its size, and set against HSE06's band edges, with the energies of the states that are stable or nearly so from a larger supercell of 224 atoms", "program": "VASP 6.6.1 for the supercells and the alignment of the band edges, and our DFT code for the host's permittivities, gap in HSE06 and competing phases, with our own scripts for the search, the relaxations and the size correction", "known_error": "As it's run here, against 16 measured levels of s and p elements on a site (12 in Si or Ge), this method was 0.09 eV off on average, or 7% of the gap (34% at worst), where guessing mid-gap is 31% off. That passed our mark. It gave no value for 2 more. The tests of the method as it's run here weren't blind: the calculation, and our rules for which values count, were refined after results on those cases had been seen, though nothing was fitted to them. Localised holes have come out as much as 0.8 eV too deep, which for Zn in Ga₂O₃ was 108% of the measured depth. Formation energies were checked only for 8 interstitial 3d metals in Si, and were 0.43 eV (16%) from measured ones on average, and mostly too low.", "formation_energies": "They are VASP's, all lowered by 0.11 eV, which is our DFT code's difference from it on single points at a charge of 0, each with its own elements. That is because VASP's PAW files here are lighter."}, "values": {"host_band_gap_in_HSE06_eV": 9.56, "stable_charges": null, "transition_levels": [{"charges": "+5/+3", "above_valence_band_eV": 1.96, "below_conduction_band_eV": 7.6}, {"charges": "+3/+2", "above_valence_band_eV": 3.79, "below_conduction_band_eV": 5.78}, {"charges": "+2/+1", "above_valence_band_eV": null, "below_conduction_band_eV": null}, {"charges": "+1/0", "above_valence_band_eV": null, "below_conduction_band_eV": null}, {"charges": "0/-1", "above_valence_band_eV": 5.55, "below_conduction_band_eV": 4.02}, {"charges": "-1/-2", "above_valence_band_eV": null, "below_conduction_band_eV": null}, {"charges": "-2/-3", "rests_on": "the carrier's orbital in the distorted cell without it, which avoids self-interaction", "above_valence_band_eV": 7.59, "kind": "hole localised at the defect"}], "formation_energy_with_fermi_level_at_valence_band_top_eV": {"+5": -9.05, "+4": -6.49, "+3": -5.13, "+2": -1.34, "+1": null, "0": 6.59, "-1": 12.14, "-2": 18.66, "-3": 26.24}, "formation_energy_with_fermi_level_in_mid_gap_eV": 6.59, "growth_for_these_energies": {"favours_the_defect": "most", "chemical_potentials_from_elements_at_0_K_eV": {"B": -0.16, "O": -5.95}, "in_equilibrium_with": ["elemental Be", "solid BeB₂ from Alexandria"]}, "unpaired_electrons": {"+5": 0, "+3": 0, "+2": 1, "+1": 0, "0": 3, "-1": 2, "-2": 1, "-3": 0}}, "bader_charges": {"method": "Bader's partition of r²SCAN's density in our DFT code, on VASP's structures and spins, in units of e. They are usually much smaller than formal charges.", "by_the_cell's_charge": {"+5": {"guest": 2.43, "atom_that_it_replaces": -1.76, "nearest_neighbours": [{"element": "O", "count": 4, "mean_charge": -1.71, "in_the_perfect_crystal": -1.76}]}, "+3": {"guest": 0.82, "atom_that_it_replaces": -1.76, "nearest_neighbours": [{"element": "O", "count": 2, "mean_charge": -1.71, "in_the_perfect_crystal": -1.76}]}, "+2": {"guest": 0.0, "atom_that_it_replaces": -1.76, "nearest_neighbours": [{"element": "O", "count": 1, "mean_charge": -1.74, "in_the_perfect_crystal": -1.76}]}, "0": {"guest": -1.59, "atom_that_it_replaces": -1.76, "nearest_neighbours": [{"element": "Be", "count": 4, "mean_charge": 1.72, "in_the_perfect_crystal": 1.76}]}, "−1": {"guest": -2.34, "atom_that_it_replaces": -1.76, "nearest_neighbours": [{"element": "Be", "count": 5, "mean_charge": 1.72, "in_the_perfect_crystal": 1.76}]}, "−3": {"guest": -3.81, "atom_that_it_replaces": -1.76, "nearest_neighbours": [{"element": "Be", "count": 6, "mean_charge": 1.71, "in_the_perfect_crystal": 1.76}]}}}, "second_code": {"method": "Our DFT code repeated the stable states in r²SCAN as single points on VASP's structures and spins, with its own PAW files and its own energies of the elements. It then searched each for a lower electronic state, with the spin free and the atoms held. The structures, the band edges, any change in a larger supercell and any hydrogen-like estimate are taken from the first calculation, so those aren't checked. For a localised carrier only the closed shell at its structure was repeated, since its energy is taken from that.", "levels_above_valence_band": {"(+5/+3)": {"VASP_eV": 1.96, "difference_as_percent_of_the_gap": 0.2}, "(+3/+2)": {"VASP_eV": 3.79, "dft_eV": 3.8, "difference_as_percent_of_the_gap": 0.1}, "(0/−1)": {"VASP_eV": 5.55, "dft_eV": 5.55, "difference_as_percent_of_the_gap": 0.0}, "(−2/−3)": {"VASP_eV": 7.59, "dft_eV": 7.58, "difference_as_percent_of_the_gap": -0.1}}, "formation_energy_from_the_elements_in_mid_gap": {"VASP_eV": 12.49, "dft_eV": 12.38, "difference_as_percent": -0.9}, "search_by_charge": {"+5": "It found no state more than 0.05 eV lower.", "+3": "It found no state more than 0.05 eV lower.", "+2": "It found no state more than 0.05 eV lower.", "0": "It found no state more than 0.05 eV lower.", "−1": "It found no state more than 0.05 eV lower.", "−3": "It found no state more than 0.05 eV lower."}}, "g0w0": {"method": "Our DFT code ran G₀W₀ from r²SCAN, without spin–orbit coupling, on the host's own cell, with a k-mesh of 5×5×3, and on the defect's closed shells, with the supercell's 104 sites and one k-point. A closed shell's quasiparticle gives the level with the atoms held, and our own code corrects that for the cell's size, taking its charge as a point. VASP's energy of the relaxation that follows is added where an electron leaves, and subtracted where one arrives. A level that takes several electrons at once is the mean of its steps. These levels weren't converged in the cell's size or checked against measurements, and a d or f level can depend strongly on the functional from which G₀W₀ starts.", "host's_gap_eV": 11.27, "levels": {"(+5/+3)": {"r²SCAN's_level_as_percent_of_HSE06's_gap": 20, "G₀W₀'s_level_above_its_valence_band_eV": 2.68, "as_percent_of_its_gap": 24, "steps": [{"from_charge": 5, "to_charge": 4, "G₀W₀'s_level_with_the_atoms_held_eV": 5.19, "change_in_a_larger_supercell_eV": 0.18}, {"from_charge": 3, "to_charge": 4, "G₀W₀'s_level_with_the_atoms_held_eV": -0.64, "change_in_a_larger_supercell_eV": -0.75}]}, "(+3/+2)": {"r²SCAN's_level_as_percent_of_HSE06's_gap": 40, "G₀W₀'s_level_above_its_valence_band_eV": 4.71, "as_percent_of_its_gap": 42, "steps": [{"from_charge": 3, "to_charge": 2, "G₀W₀'s_level_with_the_atoms_held_eV": 6.41, "change_in_a_larger_supercell_eV": 0.28}]}}}}, "HSE06": {"method": {"name": "HSE06 supercell at one k-point, with the atoms relaxed from where r²SCAN left them after a search in PBEsol, and corrected for its size, with r²SCAN's changes of energy in a larger supercell of 224 atoms", "program": "Our DFT code, after the semilocal runs in VASP 6.6.1, with our own scripts for the search, the relaxations and the size correction", "known_error": "As it's run here, against 18 measured levels of s and p elements on a site (13 in Si or Ge), this method was 0.08 eV off on average, or 9% of the gap (36% at worst), and mostly too high, where guessing mid-gap is 32% off. That passed our mark. The tests of the method as it's run here weren't blind: the calculation, and our rules for which values count, were refined after results on those cases had been seen, though nothing was fitted to them. It usually binds a localised hole less deeply than the study in r²SCAN does."}, "values": {"host_band_gap_eV": 9.56, "stable_charges": null, "transition_levels": [{"charges": "+5/+3", "above_valence_band_eV": 2.0, "below_conduction_band_eV": 7.57}, {"charges": "+3/+2", "above_valence_band_eV": 3.89, "below_conduction_band_eV": 5.67}, {"charges": "+2/0", "above_valence_band_eV": null, "below_conduction_band_eV": null}, {"charges": "0/-1", "above_valence_band_eV": 5.38, "below_conduction_band_eV": 4.18}, {"charges": "-1/-2", "above_valence_band_eV": 6.46, "below_conduction_band_eV": 3.1}, {"charges": "-2/-3", "above_valence_band_eV": 7.25, "below_conduction_band_eV": 2.32}], "capture_of_a_carrier": {"charge_before": -1, "captures": "hole", "zero_phonon_line_eV": 5.38, "relaxation_energy_eV": 1.73, "mean_phonon_energy_meV": 87, "huang_rhys_factor": 20.0, "classical_barrier_to_nonradiative_capture_eV": 1.92, "emission_peak_if_radiative_eV": 3.65, "emission_width_at_300_K_eV": 0.94}}}, "DD-RSH-CAM": {"method": {"name": "DD-RSH-CAM supercell at one k-point, with the atoms relaxed from where r²SCAN left them after a search in PBEsol, and corrected for its size, with r²SCAN's changes of energy in a larger supercell of 224 atoms", "program": "Our DFT code, after the semilocal runs in VASP 6.6.1, with our own scripts for the search, the relaxations and the size correction", "known_error": "As it's run here, against 16 measured levels of s and p elements on a site (13 in Si or Ge), this method was 0.10 eV off on average, or 10% of the gap (42% at worst), and mostly too high, where guessing mid-gap is 31% off. That passed our mark. It gave no value for 2 more. The tests of the method as it's run here weren't blind: the calculation, and our rules for which values count, were refined after results on those cases had been seen, though nothing was fitted to them. Localised holes have come out over 1 eV too deep, which for Li in MgO is over 150% of the measured depth."}, "values": {"host_band_gap_eV": 11.66, "stable_charges": null, "transition_levels": [{"charges": "+5/+3", "above_valence_band_eV": 3.48, "below_conduction_band_eV": 8.18}, {"charges": "+3/0", "above_valence_band_eV": null, "below_conduction_band_eV": null}, {"charges": "0/-1", "above_valence_band_eV": 6.84, "below_conduction_band_eV": 4.83}, {"charges": "-1/-2", "above_valence_band_eV": 7.98, "below_conduction_band_eV": 3.68}, {"charges": "-2/-3", "above_valence_band_eV": 8.71, "below_conduction_band_eV": 2.95}]}}}, "formation_energy_from_the_elements_in_mid_gap": {"about": "The guest comes from its element at 0 K, and any atom that it replaces returns to its own, so no compound limits their chemical potentials. The Fermi level is in the middle of HSE06's gap, and each method has its own lowest charge there. The elements have r²SCAN's structures and magnetic orders in each method, but for weak moments and moves worth under 0.05 eV, and any change that r²SCAN found in a larger supercell is added in each. Unless it's noted otherwise, the r²SCAN and rev-vdW-DF2 values are VASP's, shifted by our DFT code's difference from it on single points in r²SCAN. The HSE06 value comes from the same code and supercells as its levels, with no dispersion forces. The rev-vdW-DF2 value comes from single points in VASP on r²SCAN's structures and spins, at each charge within 0.5 eV of the lowest in r²SCAN. HSE06's and rev-vdW-DF2's formation energies haven't been checked against measurements.", "r²SCAN": {"program": "VASP, shifted towards our DFT code", "charge": 0, "energy_eV": 12.38}, "HSE06": {"no_value": "It isn't settled in this method."}, "rev-vdW-DF2": {"program": "VASP, shifted towards our DFT code", "charge": 0, "energy_eV": 12.32}, "agreement": {"on_the_sign": "they agree", "spread_eV": 0.06, "spread_as_percent_of_the_mean_size": 0}}, "explaining_quantities": {"about": "These are for the first supercell, and the charges that came out stable, except those whose energy is only an estimate. Each functional relaxes from the last one's structure, and stops once it's predicted to gain under 8 meV more (16 in r²SCAN, after its first step), so distances may be a few hundredths of an Å off its own minimum, or still the last one's. One k-point can split bonds that should be equal, by as much as 6% for a soft centre in a narrow gap, and so a splitting of that size doesn't show a real distortion. A guest's move off its site may be false too. Orbitals are Kohn–Sham ones at the supercell's one k-point, which misses the band edges, and count from that functional's own valence-band top with no correction for the cell's charge, so they aren't transition levels. The nearest atoms needn't all be bonded.", "host_band_edges_on_r²SCAN's_structure_with_the_mean_potentials_aligned": {"r²SCAN": {"valence_band_top_eV": 0.0, "conduction_band_bottom_eV": 8.57}, "HSE06": {"valence_band_top_eV": -0.89, "conduction_band_bottom_eV": 8.67}}, "host_static_permittivity_in_r²SCAN_principal_values": [6.7, 6.7, 7.5], "r²SCAN": {"moments_and_shares": "within VASP's atomic spheres", "nearest_atoms_of_the_replaced_atom_Å": {"Be": [1.64, 1.64, 1.64, 1.65]}, "by_charge": {"+5": {"is_settled": false, "nearest_atoms_Å": {"O": [1.52, 1.52, 1.57]}, "guest_off_its_site_Å": 2.58, "largest_move_of_a_host_atom_Å": 1.97, "the_cell's_moment_μB": 0, "highest_filled_orbital": {"eV": -0.23, "percent_on_the_guest": 0}, "lowest_empty_orbital": {"eV": 5.32, "percent_on_the_guest": 1}}, "+3": {"is_settled": false, "nearest_atoms_Å": {"Be": [1.91, 2.14]}, "guest_off_its_site_Å": 1.03, "largest_move_of_a_host_atom_Å": 1.09, "the_cell's_moment_μB": 0, "highest_filled_orbital": {"eV": 0.65, "percent_on_the_guest": 35}, "lowest_empty_orbital": {"eV": 5.29, "percent_on_the_guest": 55}}, "+2": {"is_settled": false, "nearest_atoms_Å": {"O": [1.42], "Be": [1.86, 2.03, 2.21]}, "guest_off_its_site_Å": 0.71, "largest_move_of_a_host_atom_Å": 0.83, "the_cell's_moment_μB": 1, "moment_on_the_guest_μB": 0.39, "highest_filled_orbital": {"eV": 2.89, "percent_on_the_guest": 48}, "lowest_empty_orbital": {"eV": 4.75, "percent_on_the_guest": 53}}, "0": {"is_settled": false, "no_atom_moved_in_this_functional": true, "nearest_atoms_Å": {"Be": [1.86]}, "guest_off_its_site_Å": 0.01, "largest_move_of_a_host_atom_Å": 0.21, "the_cell's_moment_μB": 3, "moment_on_the_guest_μB": 1.09, "highest_filled_orbital": {"eV": 2.69, "percent_on_the_guest": 46}, "lowest_empty_orbital": {"eV": 5.36, "percent_on_the_guest": 45}}, "-1": {"is_settled": false, "nearest_atoms_Å": {"Be": [1.76, 1.82, 1.82, 1.82, 1.95]}, "guest_off_its_site_Å": 0.03, "largest_move_of_a_host_atom_Å": 0.75, "the_cell's_moment_μB": 2, "moment_on_the_guest_μB": 0.69, "highest_filled_orbital": {"eV": 3.56, "percent_on_the_guest": 41}, "lowest_empty_orbital": {"eV": 5.49, "percent_on_the_guest": 42}}, "-2": {"is_settled": false, "nearest_atoms_Å": {"Be": [1.72, 1.73, 1.74, 1.75, 1.83]}, "guest_off_its_site_Å": 0.07, "largest_move_of_a_host_atom_Å": 0.83, "percent_of_the_trapped_carrier_on_the_guest": 40}, "-3": {"is_settled": false, "nearest_atoms_Å": {"Be": [1.69, 1.69, 1.73, 1.74, 1.77, 2.01]}, "guest_off_its_site_Å": 0.22, "largest_move_of_a_host_atom_Å": 0.95, "the_cell's_moment_μB": 0, "highest_filled_orbital": {"eV": 4.54, "percent_on_the_guest": 38}, "lowest_empty_orbital": {"eV": 9.29, "percent_on_the_guest": 1}}}}, "HSE06": {"moments_and_shares": "Hirshfeld's and Voronoi's, in our DFT code", "nearest_atoms_of_the_replaced_atom_Å": {"Be": [1.64, 1.64, 1.64, 1.65]}, "by_charge": {"+5": {"is_settled": false, "nearest_atoms_Å": {"O": [1.51, 1.51, 1.56]}, "guest_off_its_site_Å": 2.58, "the_cell's_moment_μB": 0, "highest_filled_orbital": {"eV": -0.21, "percent_on_the_guest": 0}, "lowest_empty_orbital": {"eV": 6.63, "percent_on_the_guest": 2}}, "+3": {"is_settled": false, "nearest_atoms_Å": {"Be": [1.9, 2.13]}, "guest_off_its_site_Å": 1.05, "largest_move_of_a_host_atom_Å": 1.09, "the_cell's_moment_μB": 0, "highest_filled_orbital": {"eV": 0.91, "percent_on_the_guest": 38}, "lowest_empty_orbital": {"eV": 6.45, "percent_on_the_guest": 48}}, "+2": {"is_settled": false, "nearest_atoms_Å": {"O": [1.41], "Be": [1.86, 2.03, 2.22]}, "guest_off_its_site_Å": 0.72, "largest_move_of_a_host_atom_Å": 0.83, "the_cell's_moment_μB": 1, "moment_on_the_guest_μB": 0.46, "highest_filled_orbital": {"percent_on_the_guest": 47}, "lowest_empty_orbital": {"eV": 5.92, "percent_on_the_guest": 51}}, "0": {"is_settled": false, "nearest_atoms_Å": {"Be": [1.85, 1.85, 1.85, 1.87]}, "guest_off_its_site_Å": 0.01, "largest_move_of_a_host_atom_Å": 0.22, "the_cell's_moment_μB": 3, "moment_on_the_guest_μB": 1.41, "highest_filled_orbital": {"eV": 3.02, "percent_on_the_guest": 48}, "lowest_empty_orbital": {"eV": 6.42, "percent_on_the_guest": 44}}, "-1": {"is_settled": false, "nearest_atoms_Å": {"Be": [1.78, 1.83, 1.83, 1.83, 1.94]}, "guest_off_its_site_Å": 0.02, "largest_move_of_a_host_atom_Å": 0.75, "the_cell's_moment_μB": 2, "moment_on_the_guest_μB": 0.88, "highest_filled_orbital": {"eV": 3.9, "percent_on_the_guest": 41}, "lowest_empty_orbital": {"eV": 6.54, "percent_on_the_guest": 41}}, "-2": {"is_settled": false, "nearest_atoms_Å": {"Be": [1.73, 1.74, 1.76, 1.77]}, "guest_off_its_site_Å": 0.07, "largest_move_of_a_host_atom_Å": 0.83, "the_cell's_moment_μB": 1, "moment_on_the_guest_μB": 0.42, "highest_filled_orbital": {"eV": 4.96, "percent_on_the_guest": 40}, "lowest_empty_orbital": {"eV": 7.17, "percent_on_the_guest": 38}}, "-3": {"is_settled": false, "nearest_atoms_Å": {"Be": [1.7, 1.71, 1.75, 1.75, 1.77, 2.0]}, "guest_off_its_site_Å": 0.23, "largest_move_of_a_host_atom_Å": 0.96, "the_cell's_moment_μB": 0, "highest_filled_orbital": {"eV": 4.88, "percent_on_the_guest": 37}, "lowest_empty_orbital": {"eV": 10.26, "percent_on_the_guest": 1}}}}, "DD-RSH-CAM": {"moments_and_shares": "Hirshfeld's and Voronoi's, in our DFT code", "nearest_atoms_of_the_replaced_atom_Å": {"Be": [1.64, 1.64, 1.64, 1.65]}, "by_charge": {"+5": {"is_settled": false, "nearest_atoms_Å": {"O": [1.51, 1.51, 1.55]}, "guest_off_its_site_Å": 2.57, "the_cell's_moment_μB": 0, "highest_filled_orbital": {"eV": -0.25, "percent_on_the_guest": 0}, "lowest_empty_orbital": {"eV": 8.82, "percent_on_the_guest": 2}}, "+3": {"is_settled": false, "nearest_atoms_Å": {"Be": [1.89, 2.14]}, "guest_off_its_site_Å": 1.06, "largest_move_of_a_host_atom_Å": 1.08, "the_cell's_moment_μB": 0, "highest_filled_orbital": {"eV": 1.49, "percent_on_the_guest": 41}, "lowest_empty_orbital": {"eV": 8.87, "percent_on_the_guest": 47}}, "0": {"is_settled": false, "nearest_atoms_Å": {"Be": [1.86, 1.86, 1.86, 1.88]}, "guest_off_its_site_Å": 0.01, "largest_move_of_a_host_atom_Å": 0.24, "the_cell's_moment_μB": 3, "highest_filled_orbital": {"eV": 3.4, "percent_on_the_guest": 49}, "lowest_empty_orbital": {"eV": 8.71, "percent_on_the_guest": 44}}, "-1": {"is_settled": false, "nearest_atoms_Å": {"Be": [1.77, 1.83, 1.83, 1.83, 1.94]}, "guest_off_its_site_Å": 0.01, "largest_move_of_a_host_atom_Å": 0.76, "the_cell's_moment_μB": 2, "moment_on_the_guest_μB": 0.89, "highest_filled_orbital": {"eV": 4.34, "percent_on_the_guest": 42}, "lowest_empty_orbital": {"eV": 8.78, "percent_on_the_guest": 40}}, "-2": {"is_settled": false, "nearest_atoms_Å": {"Be": [1.74, 1.75, 1.77, 1.77]}, "guest_off_its_site_Å": 0.07, "largest_move_of_a_host_atom_Å": 0.83, "the_cell's_moment_μB": 1, "moment_on_the_guest_μB": 0.43, "highest_filled_orbital": {"eV": 5.57, "percent_on_the_guest": 40}, "lowest_empty_orbital": {"eV": 9.47, "percent_on_the_guest": 37}}, "-3": {"is_settled": false, "nearest_atoms_Å": {"Be": [1.7, 1.71, 1.75, 1.76, 1.77, 2.0]}, "guest_off_its_site_Å": 0.22, "largest_move_of_a_host_atom_Å": 0.96, "the_cell's_moment_μB": 0, "highest_filled_orbital": {"eV": 5.4, "percent_on_the_guest": 38}, "lowest_empty_orbital": {"eV": 12.42, "percent_on_the_guest": 1}}}}}, "structure": {"host": {"relaxed_in": "r²SCAN", "relaxed_by": "our DFT code", "cell": {"a": 2.691, "c": 4.371}, "sites": [["Be", "2b", "1/3", "2/3", 0], ["O", "2b", "1/3", "2/3", 0.3777]], "starting_structure": "a measured one from the Crystallography Open Database"}, "defect_in_r²SCAN": {"supercell_vectors_Å": [[6.727, 6.991, 0.0], [-2.691, 9.321, 0.0], [4.036, 2.33, 8.741]], "the_16_nearest_atoms_from_the_guest_by_charge_Å": {"+5, not settled": [["O", 1.19, -0.68, -0.42], ["O", -0.06, 1.46, -0.42], ["O", -1.29, -0.67, -0.42], ["O", -0.13, 0.07, 1.56], ["Be", -1.47, 0.85, 1.26], ["Be", 1.61, -0.93, -1.95], ["Be", 2.69, 0.09, 0.17], ["Be", 1.26, -2.38, 0.18], ["Be", -1.39, -2.38, 0.17], ["Be", -1.71, -0.93, -1.97], ["Be", -0.05, 1.94, -1.97], ["Be", 1.37, 2.4, 0.17], ["Be", 1.36, -0.8, 2.35], ["Be", -1.47, 2.51, 0.05], ["Be", -2.92, 0.02, 0.05], ["Be", -1.45, -0.92, 2.42]], "+3, not settled": [["O", 0.39, 1.07, -0.92], ["O", -0.73, -0.88, -0.92], ["Be", 0.5, -0.29, -1.82], ["Be", 0.37, 1.46, 1.52], ["Be", -1.07, -1.05, 1.52], ["Be", -1.03, 2.14, -0.69], ["Be", -2.37, -0.19, -0.69], ["O", 1.81, -1.05, -1.4], ["O", -0.98, 2.12, 0.94], ["O", -2.33, -0.22, 0.94], ["Be", 1.89, -1.1, 1.49], ["Be", 1.8, 2.08, -0.66], ["Be", -0.9, -2.6, -0.66], ["O", 1.75, 2.1, 0.98], ["O", -0.95, -2.57, 0.98], ["O", -2.28, 1.32, -1.26]], "+2, not settled": [["O", 0.0, 0.8, -1.18], ["Be", -0.01, 1.39, 1.24], ["Be", 0.0, -0.64, -1.92], ["Be", -1.42, -1.29, 1.08], ["Be", 1.42, -1.3, 1.09], ["O", 1.39, 1.95, 0.6], ["O", -1.39, 1.96, 0.59], ["Be", 1.43, 1.89, -1.03], ["Be", -1.43, 1.9, -1.03], ["O", -1.4, -1.32, -1.75], ["O", 1.41, -1.32, -1.76], ["O", -2.65, -0.44, 0.51], ["O", 2.65, -0.44, 0.51], ["Be", 2.7, -0.48, -1.15], ["Be", -2.7, -0.48, -1.15], ["O", 0.0, 1.14, 2.77]], "0, not settled": [["Be", -1.5, -0.87, 0.61], ["Be", 0.0, 1.74, 0.61], ["Be", 1.51, -0.87, 0.6], ["Be", 0.01, 0.0, -1.86], ["Be", 0.0, 0.0, 2.67], ["O", -1.37, -0.79, -2.23], ["O", 0.0, 1.58, -2.23], ["O", -2.74, -0.01, 0.0], ["O", 1.38, -0.8, 2.22], ["O", 1.37, 2.37, 0.0], ["O", 0.0, 1.6, 2.23], ["O", 1.38, -2.37, 0.0], ["O", -1.36, 2.38, 0.01], ["O", -1.39, -0.8, 2.23], ["O", -1.38, -2.37, 0.01], ["O", 2.75, -0.02, 0.0]], "-1, not settled": [["Be", 0.0, 0.0, -1.76], ["Be", -1.5, -0.86, 0.56], ["Be", 1.5, -0.87, 0.55], ["Be", 0.0, 1.73, 0.56], ["Be", 0.0, 0.0, 1.95], ["O", 1.43, -0.83, 2.18], ["O", 0.0, 1.65, 2.18], ["O", -1.43, -0.82, 2.18], ["O", 1.37, 2.37, -0.03], ["O", -2.75, 0.0, -0.03], ["O", -1.39, -2.37, -0.03], ["O", 1.38, -2.38, -0.04], ["O", -1.36, 2.39, -0.03], ["O", 2.75, -0.02, -0.03], ["O", 0.0, 1.59, -2.29], ["O", -1.38, -0.8, -2.28]], "-2, not settled": [["Be", -0.02, 1.66, 0.47], ["Be", -0.01, -0.04, -1.73], ["Be", 1.38, -0.95, 0.48], ["Be", -1.4, -0.93, 0.48], ["Be", -0.01, -0.01, 1.83], ["O", -0.01, 1.64, 2.17], ["O", 1.42, -0.87, 2.16], ["O", -1.44, -0.86, 2.15], ["O", 2.73, -0.07, -0.07], ["O", -2.74, -0.05, -0.07], ["O", 1.38, 2.38, -0.07], ["O", -1.4, 2.41, -0.08], ["O", -0.01, 1.57, -2.34], ["O", -1.39, -0.84, -2.31], ["O", 1.38, -0.84, -2.33], ["O", 1.39, -2.48, -0.08]], "-3, not settled": [["Be", 1.53, -0.58, 0.42], ["Be", -1.54, -0.57, 0.42], ["Be", -0.01, 0.14, -1.73], ["Be", -0.01, 1.7, 0.38], ["Be", -0.01, 0.15, 1.76], ["Be", -0.01, -1.97, 0.38], ["O", 1.48, -2.2, -0.17], ["O", -1.51, -2.19, -0.16], ["O", 1.49, -0.64, 2.14], ["O", -1.5, -0.63, 2.13], ["O", -0.01, 1.83, 2.1], ["O", -1.41, -0.61, -2.39], ["O", 2.83, 0.18, -0.15], ["O", -2.83, 0.2, -0.14], ["O", 1.4, -0.61, -2.41], ["O", -1.36, 2.56, -0.14]]}}}, "notes": {"on all the methods": ["Charges from +5 to −3 were calculated, in a supercell of 104 atoms whose images lie 9.7 Å apart. There, at one mean-value k-point, away from Γ, VASP relaxed 159 defect structures with PBEsol, and then, with r²SCAN, the best at each charge that the defect held. A relaxation stops, often at its first step in the second functional, once it is predicted to gain under 4 meV more in the first or 8 meV in the second (16 after its first step), and that gain is counted. One that runs out of steps may have up to 50 meV left. The size correction (after Kumagai and Oba) uses a static permittivity of 6.7 to 7.5 by axis. Of the structures in PBEsol, 92 began from random distortions, at charges of +5, +4, +3, +2, +1, 0, −1, −2 and −3. Where PBEsol left other forms near the best there, the lowest few were relaxed in r²SCAN too. Last, 17 in PBEsol began from the best structure of a nearby charge. That stage found no clearly lower state that is counted. Since the first supercell's size can decide between close structures, two more of them, at charges of +2 and −3, were relaxed in r²SCAN in a larger one too. For the charge −3 such a structure lies 0.23 eV (2% of HSE06's gap) below the earlier choice there, and 0.15 eV below it in the first supercell. It takes that one's place in both cells. A structure that was replaced didn't go on to the hybrids, in which it could be the lower.", "Only the nearest neighbours are listed, so longer bonds may be left out.", "Every value leaves out spin–orbit coupling, which in r²SCAN hardly changes the host's gap.", "The host was relaxed with its symmetry kept. On a coarser k-mesh that both codes took, VASP's gap with the supercell's PAW files differs from our DFT code's in HSE06 by +0.000 eV (+0.0%), and in DD-RSH-CAM by −0.006 eV (−0.1%).", "DD-RSH-CAM's share of exact exchange comes from the electronic permittivity in r²SCAN, and wasn't made self-consistent. Fitted to the screening in the random-phase approximation on r²SCAN's bands, its inverse range is 1.55 Å⁻¹.", "The search can still miss a lower structure. In 91 settled defects of a random sample, twelve further random starting structures at each charge that they held lowered the least energy at some Fermi level by over 0.1 eV in 11, in r²SCAN's first supercell. The median of those falls was 0.4 eV (17% of the gap), and the largest 1.9 eV. Counting unstable charges too, 27 of 424 states fell by over 0.1 eV. This record's values include no such further random structures.", "To scale any error here, 0.1 eV is 1% of this crystal's gap in HSE06. The tests and other runs of ours that the methods' notes cite mostly used earlier builds of the programs."], "on r²SCAN": ["Aligned by the mean electrostatic potential, HSE06's valence-band top lies 0.89 eV below r²SCAN's, and its conduction-band bottom 0.10 eV above r²SCAN's, whose gap is 8.57 eV with the supercell's settings. Unless it is said below, a deep level stays put while those edges move, so its depth changes by that edge's shift.", "With r²SCAN, VASP also relaxed the states that are stable or nearly so in a larger supercell, of 224 atoms whose images lie 12.5 Å apart, and corrected them likewise. That changed their energies by +0.18 eV at +5, +0.36 eV at +4, −0.39 eV at +3, −0.11 eV at +2, −0.03 eV at +1, −0.03 eV at 0, −0.04 eV at −1, −0.11 eV at −2, −0.10 eV at −2 with the hole trapped and −0.37 eV at −3. The results include those changes, while the structures and the relaxation that follows a capture are the first cell's. Any other charge takes the change of the nearest one that was repeated without a trapped carrier, or of that one's earlier structure where the larger cell chose another. Counting from the valence-band top, and with the structures that the larger cell chose, the first cell alone gave (+5/+3) at 2.25 eV; (+3/+2) at 3.51 eV; (+2/0) at 3.92 eV; (0/−1) at 5.56 eV; (−1/−2) unsettled at 6.58 eV; (−2/−3) at 7.85 eV. Not all of that is settled. A still larger cell might move (+5/+3), (+3/+2) and (−2/−3) by up to as much again, either way.", "The level (+5/+3) takes more than one electron at once (negative U), and there the charge +4 lies 0.60 eV higher. The level (−1/−2) isn't settled, since if the localised hole comes out too deep, it comes out too near the valence band. The crossing (−1/−3) doesn't depend on that, and lies 7.05 eV above the valence-band top. At the level (−2/−3) the hole is localised on and around one B (one with 6 Be neighbours). Its energy is taken from the orbital that it empties, in the distorted cell with that orbital filled, since r²SCAN would spread it out, and moves with the valence-band top from r²SCAN to HSE06.", "At a charge of −3, it has 6 Be at 1.69 to 2.01 Å, where O had 4 Be at 1.64 Å, and 2 Be atoms have moved 0.8 to 1.0 Å towards the defect's site. At a charge of −1, with two unpaired electrons and 45% of the atoms' spin on one B, it has 5 Be at 1.76 to 1.95 Å, where O had 4 Be at 1.64 Å, and one Be atom has moved 0.7 Å towards the defect's site. At a charge of 0, with three unpaired electrons and 51% of the atoms' spin on one B, it has 4 Be at 1.85 Å, where O had 4 Be at 1.64 Å. At a charge of +2, with one unpaired electron and 54% of the atoms' spin on one B, it has 1 O at 1.42 Å, where O had 4 Be at 1.64 Å (of which 4 Be are now 1.86 to 2.21 Å away), and lies 0.7 Å off the site, and one Be atom has moved 0.8 Å away from the defect's site. At a charge of −2 the defect has the localised hole. 40% of its orbital is on one B, with 33% in all on two Be nearby. The B's 6 bonds to Be, of 1.69 to 2.01 Å, change by between −0.02 and +1.14 Å. The B moves 0.38 Å relative to those neighbours.", "At a charge of +1 it or the atoms near it can rearrange, but the best such structure that was found misses being stable by 0.23 eV where it comes nearest: it has 1 O at 1.52 Å and 2 Be at 1.74 Å, where O had 4 Be at 1.64 Å (of which 2 Be are now 2.10 Å away), and lies 0.6 Å off the site.", "The following capture's numbers are only for information, and aren't settled, since the energy of one of its two charges isn't. At a charge of +2 the defect can capture an electron from the conduction-band bottom, which frees 5.37 eV. The atoms then move, by 2.0 amu^½ Å in mass-weighted distance, and give 1.87 eV to phonons, so the emission peaks at 3.50 eV. Of that relaxation, 0.41 eV is the correction for the cell's size, mostly for the ions' polarisation beyond it. The motion and its forces are only those within the cell. By the forces that set off that motion, the phonons' mean energy is 91 meV, and so the Huang–Rhys factor is 20. That makes the band 0.98 eV wide at half its height in the cold, and 1.00 eV at 300 K. The two states' parabolas cross 1.6 eV up, which is the classical barrier to capture without light. Any error in HSE06's gap passes into these energies. This capture is at the level (+2/+1), 4.19 eV above the valence-band top and 5.37 eV below the conduction-band bottom. That isn't among the levels above, since the state at a charge of +1 misses being stable by 0.23 eV where it comes nearest. In that state, it has 1 O at 1.52 Å and 2 Be at 1.74 Å, where O had 4 Be at 1.64 Å (of which 2 Be are now 2.10 Å away), and lies 0.6 Å off the site.", "At a charge of +5 the correction for the cell's size is 6.1 eV. It takes the charge as a point, and hasn't been tested here at so high a charge, so what rests on that state is less sure than usual.", "The closed shell at a charge of +1 came out unstable beside a stable open one, from whose structure it may not have been started. So a lower form or spin of it may have been missed, and its energy and levels aren't settled. By this method a hole also traps itself in the perfect crystal, by 0.62 eV, so no more than the rest of its depth binds it to the defect.", "These numbers aren't settled, and are only for information. The charges that came out stable are +5, +3, +2, 0, −1, −2 and −3. With the Fermi level at the valence-band top, the formation energy came out at 2.85 eV at a charge of +1. Counted from the valence-band top, the runs put the level (+2/0) at 3.96 eV and the level (−1/−2) at 6.52 eV.", "O₂ is taken as no richer than at 1000 K and 1 bar, and all else is at 0 K. With the Fermi level less than 1.81 eV above the valence-band top, or less than 0.82 eV below the conduction-band bottom, its energy is below zero, so it would form until it had pushed the Fermi level back.", "The size correction reaches 6.1 eV in the first supercell, so the energy at a charge of +5, +4, +3 and −3 is less sure. In GaN, two holes that spread as far over their neighbours as this one still came out about 0.2 eV too deep, or 6% of its gap, in the larger supercell. The charge −2 may not be stable, since its hole moves with a band edge that may lie far beyond HSE06's. Its structure at a charge of +5 isn't described here, and may differ by bonds that are broken or made. HSE06 often makes so wide a gap too narrow, by a few tenths of an eV or, in the widest, by over 2 eV, so levels may lie further from one edge or both than is given, and one just inside the true gap may be missed. The edges' error also passes into the formation energies of charged states, and of those with a shallow or localised carrier.", "The chemical potentials rest on energies at 0 K in r²SCAN, by our DFT code, of the elements, the host and any competing phases, each relaxed within its symmetry and searched for lower magnetic states in small cells. Those phases were picked from lists of known and predicted crystals by earlier calculations and learned potentials' estimates, so one may have been missed. Unmeasured cells that seem to be only the host with a little of the guest weren't counted.", "The potentials depend on a compound of which our lists have no measured structure. If it isn't really so stable, the defect would usually cost less."], "on HSE06": ["Our DFT code then relaxed the perfect cell and ten of the defect's structures in HSE06, on the same lattice. The perfect cell's atoms hardly moved. The valence-band top and the gap of 9.56 eV are HSE06's by our DFT code for the crystal's own cell, whose atoms were relaxed likewise, but on a k-mesh and with its symmetry kept. That hardly changed the gap.", "The study in r²SCAN has these doubts. The closed shell at a charge of +1 came out unstable beside a stable open one, from whose structure it may not have been started. So a lower form or spin of it may have been missed, and its energy and levels aren't settled. By this method a hole also traps itself in the perfect crystal, by 0.62 eV, so no more than the rest of its depth binds it to the defect. The hybrid started only from its structures, so a level beside a charge of +1 isn't settled here either.", "At each structure's end our DFT code searched for a lower electronic state, with the net spin free. The atoms were held in that search, so it can miss a state that is lower only once they have moved. For the states that count it found none more than 0.03 eV lower.", "With r²SCAN, VASP also relaxed the states that are stable or nearly so in a larger supercell, of 224 atoms whose images lie 12.5 Å apart, and corrected them likewise. That changed their energies by +0.18 eV at +5, +0.36 eV at +4, −0.39 eV at +3, −0.11 eV at +2, −0.03 eV at +1, −0.03 eV at 0, −0.04 eV at −1, −0.10 eV at −2 and −0.37 eV at −3. HSE06 wasn't run in that cell, and its energies at those charges are given the same changes. A still larger cell might move a level by up to as much again, either way. Any other charge takes the change of the nearest one that was repeated without a trapped carrier, or of that one's earlier structure where the larger cell chose another. Where its own hole is spread and not trapped, that state takes the change of the one without it.", "As the Fermi level rises through the gap, the defect's charge seems to go from +5 to +3, then +2, then 0, then −1, then −2, then −3. (+5/+3) lies 2.00 eV above the valence-band top and 7.57 eV below the conduction-band bottom. It takes more than one electron at once (negative U), and there the charge +4 lies 0.58 eV higher. (+3/+2) lies 3.89 eV above the valence-band top and 5.67 eV below the conduction-band bottom. (+2/0) isn't settled, and came out 3.92 eV above the valence-band top and 5.64 eV below the conduction-band bottom. It takes more than one electron at once, but there the charge +1 lies 0.07 eV higher, so near that a negative U isn't shown. (0/−1) lies 5.38 eV above the valence-band top and 4.18 eV below the conduction-band bottom. (−1/−2) lies 6.46 eV above the valence-band top and 3.10 eV below the conduction-band bottom. (−2/−3) lies 7.25 eV above the valence-band top and 2.32 eV below the conduction-band bottom.", "Counting from the valence-band top, the study from r²SCAN's energies, in the same gap, has (+5/+3) at 1.96 eV; (+3/+2) at 3.79 eV; (+2/0) at 3.97 eV; (0/−1) at 5.55 eV; (−1/−2) unsettled at 6.52 eV; (−2/−3) at 7.59 eV. That study's energy at a charge of −2 isn't plain r²SCAN's, whose self-interaction tends to spread a carrier. The trapped hole's energy is taken from its orbital, as calculated in the same structure without that carrier. Not all of that study's levels are settled.", "At a charge of −3, it has 6 Be at 1.70 to 2.00 Å, where O had 4 Be at 1.64 Å, and 2 Be atoms have moved 0.8 to 1.0 Å towards the defect's site. At a charge of −1, with two unpaired electrons and 44% of the atoms' spin on one B, it has 5 Be at 1.78 to 1.94 Å, where O had 4 Be at 1.64 Å, and one Be atom has moved 0.8 Å towards the defect's site. At a charge of 0, with three unpaired electrons and 47% of the atoms' spin on one B, it has 4 Be at 1.85 Å, where O had 4 Be at 1.64 Å. At a charge of +2, with one unpaired electron and 46% of the atoms' spin on one B, it has 1 O at 1.41 Å, where O had 4 Be at 1.64 Å (of which 4 Be are now 1.86 to 2.23 Å away), and lies 0.7 Å off the site, and one Be atom has moved 0.8 Å away from the defect's site.", "At a charge of +1 it can rearrange, but the best such structure that was found misses being stable by 0.07 eV where it comes nearest: it has 1 O at 1.51 Å and 2 Be at 1.75 Å, where O had 4 Be at 1.64 Å (of which 2 Be are now 2.11 Å away), and lies 0.6 Å off the site.", "The defect's own relaxation in HSE06 gained 0.03 eV at +5, 0.02 eV at +4, 0.02 eV at +3, 0.01 eV at +2, 0.01 eV at +1, 0.00 eV at 0, 0.01 eV at −1, 0.02 eV at −2 and 0.01 eV at −3. With self-interaction taken out, the study in r²SCAN traps a hole 7.59 eV from the valence-band top, at a charge of −2. Methods can differ by half an eV or more on such a carrier, even on one structure.", "At a charge of −1 the defect can capture a hole from the valence-band top, which frees 5.38 eV. The atoms then move, by 2.3 amu^½ Å in mass-weighted distance, and give 1.73 eV to phonons, so the emission peaks at 3.65 eV. Of that relaxation, 0.43 eV is the correction for the cell's size, mostly for the ions' polarisation beyond it. The motion and its forces are only those within the cell. By the forces that set off that motion, the phonons' mean energy is 87 meV, and so the Huang–Rhys factor is 20. That makes the band 0.91 eV wide at half its height in the cold, and 0.94 eV at 300 K. The two states' parabolas cross 1.9 eV up, which is the classical barrier to capture without light. Any error in HSE06's gap passes into these energies. Stiff modes rule the phonons' mean energy, so the Huang–Rhys factor is a lower bound. This hybrid's light, as it's calculated here, wasn't checked against measurement.", "At a charge of +5 the correction for the cell's size is 6.0 eV. It takes the charge as a point, and hasn't been tested here at so high a charge, so what rests on that state is less sure than usual.", "HSE06 often makes so wide a gap too narrow, by a few tenths of an eV or, in the widest, by over 2 eV, so levels may lie further from one edge or both than is given, and one just inside the true gap may be missed."], "on DD-RSH-CAM": ["Our DFT code then relaxed the perfect cell and ten of the defect's structures in DD-RSH-CAM, on the same lattice. The perfect cell's atoms hardly moved. The valence-band top and the gap of 11.66 eV are DD-RSH-CAM's by our DFT code for the crystal's own cell, whose atoms were relaxed likewise, but on a k-mesh and with its symmetry kept. That narrowed the gap by 0.01 eV. DD-RSH-CAM's share of exact exchange falls from 100% at short range to 34% at long range, which is the inverse of the crystal's electronic permittivity, and is half way between at 0.3 Å.", "The study in r²SCAN has these doubts. The closed shell at a charge of +1 came out unstable beside a stable open one, from whose structure it may not have been started. So a lower form or spin of it may have been missed, and its energy and levels aren't settled. By this method a hole also traps itself in the perfect crystal, by 0.62 eV, so no more than the rest of its depth binds it to the defect. The hybrid started only from its structures, so a level beside a charge of +1 isn't settled here either.", "At each structure's end our DFT code searched for a lower electronic state, with the net spin free. The atoms were held in that search, so it can miss a state that is lower only once they have moved. For the states that count it found none more than 0.03 eV lower.", "With r²SCAN, VASP also relaxed the states that are stable or nearly so in a larger supercell, of 224 atoms whose images lie 12.5 Å apart, and corrected them likewise. That changed their energies by +0.18 eV at +5, +0.36 eV at +4, −0.39 eV at +3, −0.11 eV at +2, −0.03 eV at +1, −0.03 eV at 0, −0.04 eV at −1, −0.10 eV at −2 and −0.37 eV at −3. DD-RSH-CAM wasn't run in that cell, and its energies at those charges are given the same changes. A still larger cell might move a level by up to as much again, either way. Any other charge takes the change of the nearest one that was repeated without a trapped carrier, or of that one's earlier structure where the larger cell chose another. Where its own hole is spread and not trapped, that state takes the change of the one without it.", "As the Fermi level rises through the gap, the defect's charge seems to go from +5 to +3, then 0, then −1, then −2, then −3. (+5/+3) lies 3.48 eV above the valence-band top and 8.18 eV below the conduction-band bottom. It takes more than one electron at once (negative U), and there the charge +4 lies 0.65 eV higher. (+3/0) isn't settled, and came out 5.40 eV above the valence-band top and 6.26 eV below the conduction-band bottom. It takes more than one electron at once (negative U), and there the charge +2 lies 0.01 eV higher and +1 lies 0.18 eV higher. (0/−1) lies 6.84 eV above the valence-band top and 4.83 eV below the conduction-band bottom. (−1/−2) lies 7.98 eV above the valence-band top and 3.68 eV below the conduction-band bottom. (−2/−3) lies 8.71 eV above the valence-band top and 2.95 eV below the conduction-band bottom.", "Counting from the valence-band top, the study from r²SCAN's energies, in HSE06's gap of 9.6 eV, has (+5/+3) at 1.96 eV; (+3/+2) at 3.79 eV; (+2/0) at 3.97 eV; (0/−1) at 5.55 eV; (−1/−2) unsettled at 6.52 eV; (−2/−3) at 7.59 eV. That study's energy at a charge of −2 isn't plain r²SCAN's, whose self-interaction tends to spread a carrier. The trapped hole's energy is taken from its orbital, as calculated in the same structure without that carrier. Not all of that study's levels are settled.", "At a charge of −3, it has 6 Be at 1.70 to 2.00 Å, where O had 4 Be at 1.64 Å, and 2 Be atoms have moved 0.8 to 1.0 Å towards the defect's site. At a charge of −1, with two unpaired electrons and 45% of the atoms' spin on one B, it has 5 Be at 1.77 to 1.94 Å, where O had 4 Be at 1.64 Å, and one Be atom has moved 0.8 Å towards the defect's site. At a charge of 0, with three unpaired electrons and 48% of the atoms' spin on one B, it has 4 Be at 1.86 Å, where O had 4 Be at 1.64 Å.", "At a charge of +1 it can rearrange, but the best such structure that was found misses being stable by 0.18 eV where it comes nearest: it has 1 O at 1.49 Å and 2 Be at 1.74 Å, where O had 4 Be at 1.64 Å (of which 2 Be are now 2.13 Å away), and lies 0.6 Å off the site.", "The defect's own relaxation in DD-RSH-CAM gained 0.06 eV at +5, 0.06 eV at +4, 0.05 eV at +3, 0.04 eV at +2, 0.04 eV at +1, 0.02 eV at 0, 0.03 eV at −1, 0.03 eV at −2 and 0.04 eV at −3. With self-interaction taken out, the study in r²SCAN traps a hole 7.59 eV from the valence-band top, at a charge of −2. Methods can differ by half an eV or more on such a carrier, even on one structure.", "The following capture's numbers are only for information, and aren't settled, since one of its two states isn't counted as stable. At a charge of +3 the defect can capture an electron from the conduction-band bottom, which frees 6.25 eV. Of that relaxation, 0.32 eV is the correction for the cell's size, mostly for the ions' polarisation beyond it. The motion and its forces are only those within the cell. Any error in DD-RSH-CAM's gap passes into these energies. So this capture's relaxation probably includes a step from one well to another, which one pair of parabolas doesn't describe, and no phonon energy, Huang–Rhys factor, barrier or width is given. This capture is at the level (+3/+2), 5.41 eV above the valence-band top and 6.25 eV below the conduction-band bottom. That isn't among the levels above, since the state at a charge of +2 misses being stable by 0.01 eV where it comes nearest. In that state, with one unpaired electron and 46% of the atoms' spin on one B, it has 1 O at 1.39 Å, where O had 4 Be at 1.64 Å (of which 4 Be are now 1.85 to 2.26 Å away), and lies 0.7 Å off the site, and one Be atom has moved 0.8 Å away from the defect's site.", "At a charge of +5 the correction for the cell's size is 6.0 eV. It takes the charge as a point, and hasn't been tested here at so high a charge, so what rests on that state is less sure than usual.", "In our tests on oxides of Zn, Cd or main-group metals, DD-RSH-CAM's gap was usually wider than the measured one, in nine of them by 0.7 eV on average. So this gap may be too wide, and levels may lie nearer one edge or both than is given."]}, "run_times": ["HSE06 single point, with a search for lower states, in our DFT code, 2 runs (104 atoms): 123 to 224 s each on 8 vCPUs (AMD EPYC, Intel Xeon).", "HSE06 relaxation, with a search for lower states, in our DFT code, 11 runs (104 atoms): 90 to 908 s each on 8 vCPUs (AMD EPYC, Intel Xeon).", "HSE06 band edges of the host in our DFT code, 2 runs (4 atoms): 5 to 6 s each on 16 vCPUs (AMD EPYC).", "HSE06 relaxation of the host's own cell in our DFT code (4 atoms): 7 s on 8 vCPUs (AMD EPYC).", "DD-RSH-CAM single point, with a search for lower states, in our DFT code, 2 runs (104 atoms): 230 to 301 s each on 8 vCPUs (AMD EPYC, Intel Xeon).", "DD-RSH-CAM relaxation, with a search for lower states, in our DFT code, 11 runs (104 atoms): 180 to 1,888 s each on 8 vCPUs (AMD EPYC, Intel Xeon).", "DD-RSH-CAM band edges of the host in our DFT code (4 atoms): 6 s on 16 vCPUs (AMD EPYC).", "DD-RSH-CAM relaxation of the host's own cell in our DFT code (4 atoms): 14 s on 8 vCPUs (AMD EPYC).", "DD-RSH-CAM band edges of the host in our DFT code (4 atoms): 28 s on 8 vCPUs (Intel Xeon).", "HSE06 single point of a reference in our DFT code, 2 runs (2 to 12 atoms): 10 to 20 s each on 8 vCPUs (AMD EPYC).", "r²SCAN single point, with a search for lower states, in our DFT code, 8 runs (104 atoms): 33 to 160 s each on 8 vCPUs (AMD EPYC, Intel Xeon).", "r²SCAN single point of a reference in our DFT code, 2 runs (2 to 12 atoms): 4 to 9 s each on 8 vCPUs (AMD EPYC).", "G₀W₀ of the host in our DFT code (4 atoms): 12 s on 16 vCPUs (Intel Xeon).", "G₀W₀ of a doped supercell in our DFT code, 2 runs (104 atoms): 41 to 132 s each on 16 vCPUs (Intel Xeon)."]}